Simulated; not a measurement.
{"formula": "RbMgUCl6", "space_group": "P-31c", "property": "magnetic ordering temperature, exchange couplings and magnons", "method": {"name": "r²SCAN+U (U = 1 eV on uranium) fit to collinear orders' energies, with a classical Monte Carlo", "program": "The DFT code and UppASD 6.0.2", "known_error": "Our tests had too few crystals with such spins to give its error."}, "notes": ["These values belong to the calculated collinear order, which may well not be the real one, and another order would have others.", "The couplings are from the energies of collinear orders, with the relaxed crystal held. 9 runs were made, in cells of up to 36 atoms. The k-meshes have 8 to 32 points.", "The Curie–Weiss temperature is much rougher than an ordering temperature, and can have the wrong sign where couplings compete.", "With the same couplings, quantum spins S would have mean-field and Curie–Weiss temperatures (S + 1)/S times as large as these classical ones.", "With a U the couplings and magnons may still be too strong. Classical spins order too low, which can hide that in the temperature.", "The remaining notes are on the crystal's structure and ground state.", "The ground state's moments on uranium are the spins alone, without the orbital moments that spin–orbit coupling brings. The real moments on uranium, and their order, may be quite different, or they may vanish.", "In our tests on UO₂, CeO₂ and CeF₃, the gap in r²SCAN+U was about 1 to 3 eV too narrow (against the measured gaps in Chen and Kaltsoyannis, J. Phys. Chem. C 126, 11426, 2022; Lukens et al., Chemical Science, 2023; and Itoh et al., Journal of Luminescence, 2009).", "With spin–orbit coupling a gap in r²SCAN+U is usually too narrow, so it needn't be nearer the real one than the gap without.", "r²SCAN+U can choose the wrong magnetic order, or give one to a crystal that really has none."], "caution": "Some of these results are doubtful; see the notes after them.", "values": {"curie_temperature_K": null}, "structure": {"cell": {"a": 6.939, "c": 14.219}, "sites": [["Rb", "2b", 0, 0, 0], ["Mg", "2c", "1/3", "2/3", 0.25], ["U", "2d", "2/3", "1/3", 0.25], ["Cl", "12i", 0.0275, 0.3843, 0.1458]], "relaxed_in": "r²SCAN+U (U = 1 eV on uranium)", "starting_structure": "a calculated one from the Alexandria database"}, "ground_state": {"method": "r²SCAN+U", "program": "dft", "energy_above_hull_meV_per_atom": 41, "magnetic_order": "ferromagnetic", "kind_of_order_is_decided_in_this_method": false}, "notes_on_the_results": {"notes": ["Because of the f moments of U, none of the figures below is given as a value.", "They are fitted to E = −Σ J e·e over pairs of unit vectors, so a positive J favours parallel spins. There are 2 couplings, out to 8.2 Å, which take in those of longer bonds. The fit misses the energies by 0.00 meV per spin, where those energies span 0.14 meV per spin. The spins are U 3.0 μB, by the orders' net moments. Spin–orbit coupling is left out, and the functional describes the f moments of U badly, so what follows may be far from the truth.", "The chief couplings in meV, each with the first atom's number of such neighbours: U–U +0.04 (6 at 6.94 Å), 0.00 (6 at 8.16 Å).", "All of one atom's couplings add up to: U +0.22 meV.", "In the model this order is stable against every small turn, so no spiral, canting or other order lies lower.", "In a classical Monte Carlo (UppASD) it orders at 0.48 K, against 0.83 K in mean field. In one direction its order has next to no stiffness, since its layers or chains are hardly coupled or since couplings cancel, and a lone layer or chain of such spins never quite orders. So the Monte Carlo's figure is only an estimate: the temperature at which the order spreads across the finite sample that was simulated, or across one of its layers. Whether and where the real crystal orders would depend on its anisotropy and on quantum fluctuations, which are left out. The Curie–Weiss temperature is +0.83 K for these classical spins.", "Magnons, by UppASD's linear spin-wave theory without anisotropy: their band is 0.21 meV wide, and the stiffness D of ħω = Dq² is 0.56 meV Å², the geometric mean of three principal values that run from 0.06 to 1.7. That is an exchange stiffness A of 0.00 pJ/m.", "The remaining notes are on the crystal's structure and ground state.", "The magnetic order is undecided, since the lowest states are too close to rank with confidence."]}, "run_times": {"this_property": ["r²SCAN+U single point, 2 runs (18 atoms, 32 k-points, spin-polarised): 63 to 72 s each on 4 vCPUs (Intel Xeon).", "r²SCAN+U single point, 7 runs (36 atoms, spin-polarised): from 41 s (8 k-points) to 89 s (12 k-points) on 16 vCPUs (Intel Xeon), summing to 7.0 min.", "UppASD, classical Heisenberg Monte Carlo temperature scan with the model's ground state and spin waves (2 spins and 12 couplings per cell, supercells of some thousands of spins): 23 s on 16 vCPUs (Intel Xeon).", "Together these used 2.1 vCPU-hours."]}}